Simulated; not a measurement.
{"formula": "S4I2O15", "space_group": "P1", "property": "band gap", "method": {"name": "HSE06, without phonons or spin–orbit coupling, but for the values that name the coupling", "program": "dft", "known_error": "In our tests on 150 semiconductors to which it gave 1 to 4 eV, HSE06 missed the measured gap by 0.3 eV on average, and was up to about 1 eV too narrow in ionic ones."}, "notes": ["The change that spin–orbit coupling makes to the gap is from HSE06 made self-consistent with it.", "Coordinates of k are in the reciprocal axes of the conventional cell."], "structure": {"cell": {"a": 5.309, "b": 6.693, "c": 8.983, "alpha": 96.04, "beta": 94.38, "gamma": 109.51}, "sites": [["S", "1a", 0, 0, 0], ["S", "1a", 0.162, 0.5359, 0.6264], ["S", "1a", 0.5729, 0.0429, 0.402], ["S", "1a", 0.815, 0.558, 0.046], ["I", "1a", 0.2999, 0.0287, 0.7165], ["I", "1a", 0.4944, 0.5532, 0.3293], ["O", "1a", 0.0551, 0.0684, 0.1579], ["O", "1a", 0.0734, 0.5507, 0.0235], ["O", "1a", 0.1487, 0.5391, 0.4578], ["O", "1a", 0.2467, 0.9646, 0.9402], ["O", "1a", 0.2985, 0.3954, 0.6731], ["O", "1a", 0.3236, 0.0275, 0.4791], ["O", "1a", 0.3864, 0.7648, 0.696], ["O", "1a", 0.4686, 0.8293, 0.2814], ["O", "1a", 0.5711, 0.3879, -0.0082], ["O", "1a", 0.6168, 0.2099, 0.3071], ["O", "1a", 0.7731, 0.7573, 0.9732], ["O", "1a", 0.7922, 0.0402, 0.5029], ["O", "1a", 0.8282, 0.6293, 0.2189], ["O", "1a", 0.8826, 0.1057, 0.9005], ["O", "1a", 0.9072, 0.5212, 0.674]], "relaxed_in": "r²SCAN+rVV10", "starting_structure": "a calculated one from the Materials Project"}, "values": {"band_gap_eV": 3.74, "gap_type": "indirect", "valence_top_at": "zone-boundary point k = (0.5, 0, 0)", "conduction_bottom_at": "zone-boundary point k = (−0.5, 0.5, 0.5)", "least_direct_gap_eV": 3.87, "least_direct_gap_at": "zone-boundary point k = (0.5, −0.5, 0)", "band_gap_with_spin_orbit_eV": 3.75, "least_direct_gap_with_spin_orbit_eV": 3.89}, "ground_state": {"method": "r²SCAN+rVV10", "program": "dft", "energy_above_hull_meV_per_atom": 0, "band_gap_eV": 2.7, "band_gap_with_spin_orbit_eV": 2.7, "magnetic_order": "none"}, "run_times": {"this_property": ["HSE06 single point with band energies, 2 runs (21 atoms, bands at 4 k-points): 33 s (18 k-points) and 53 s (40 k-points) on 16 vCPUs (AMD EPYC).", "HSE06+SOC single point with band energies (21 atoms, 18 k-points, bands at 4 k-points): 2.5 min on 32 vCPUs (AMD EPYC).", "Together these used 1.7 vCPU-hours."]}}